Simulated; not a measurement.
{"series": "Ta through openings in monolayer 1H-WS₂", "what_changes": "the opening", "about": "These values are gathered from the members' own records, and the series may have further members that aren't given here. A pair of members is compared in the methods that have both. The methods disagree on it if two put it in opposite orders, each by more than any stated margin, and it's otherwise too close to tell if one is within that margin. Signs are counted likewise. A percentage is null where the mean size is within the margin. Agreement between methods doesn't show that they're right.", "quantities": [{"quantity": "the barrier for one neutral atom to pass through, from where it lands on the upper face (0 where it falls into the opening; a low one can hide a deep trap, as it leaves out the energy to get away), in eV", "methods_and_checks": ["Plane-wave PAW DFT in our DFT code, on a neutral, free-standing sheet. r²SCAN+rVV10 (in TaS₂ and NbS₂, rev-vdW-DF2) relaxed the minima and paths, which the learned potential PET-MAD-S 1.6 proposed, and the other functionals are single points at its structures. The barriers are unchecked, as we found no measured one for a metal's passage through a known opening. Against related measurements, mostly on supported sheets or bulk crystals, r²SCAN+rVV10 missed two of our marks. Taking a top under the free atom's energy plus 0.3 eV as passable, it gave 4 of 5 reported outcomes (3 of them inferred with DFT's help), but not the only one that was blocked, Au at bilayer silica. For K on graphene it gave a binding 46% (0.46 eV) stronger, and a height just over 7% lower, than those on graphite, against marks of 25% and 7%. It met our marks on 6 bond lengths in graphene's holes (1.2% off on average; 4 are EXAFS fits of N-doped carbon powders) and on adatoms' sites and magnetism (5 of 6 right, but not Co's site). The search can miss a lower path or minimum. A second one, with other random starts and twice the effort, moved 5 of 58 random cases' barriers by over 0.1 eV: one down by 0.4 eV (53%), and four up by 8 to 14%. Another learned potential led DFT to a barrier over 0.1 eV lower in 2 of 27 (by 4 to 5%), and to such a deeper minimum in 1 of 28 (by 7% of its binding). Cells about twice as large moved 10 barriers by 0.05 eV on average (1.5% of their mean, but 45% of the smallest), and their binding energies by up to 7%, though the cases that depend most on the k-mesh weren't among them. In 4 cases VASP, on the same structures, differed by up to 0.02 eV in the barrier (at most 8%) and up to 0.13 eV in the binding energy (29% of that one)."], "members": [{"member": "O in place of one S of the upper face", "note": "A trap lies on the path, out of which the atom has to climb about 5.0 eV in r²SCAN+rVV10, more than the barrier from above. On the way from below the atom meets a trap, out of which it has to climb about 4.1 eV in r²SCAN+rVV10, more than the barrier from that side.", "r²SCAN+rVV10": 2.97, "HSE06+rVV10": 2.76, "rev-vdW-DF2": 3.09, "RPBE": 3.16}, {"member": "no defect", "note": "A trap lies on the path, out of which the atom has to climb about 4.5 eV in r²SCAN+rVV10, more than the barrier from above. In r²SCAN+rVV10 the cell's moment is 5 μB at the upper landing and 1 at the top, so the barrier assumes that the spin changes freely on the way.", "r²SCAN+rVV10": 1.95, "HSE06+rVV10": 1.57, "rev-vdW-DF2": 1.89, "RPBE": 2.37}, {"member": "one S vacancy in the upper face", "note": "On the way from below the atom meets a trap, out of which it has to climb about 3.1 eV in r²SCAN+rVV10, more than the barrier from that side.", "r²SCAN+rVV10": 4.16, "HSE06+rVV10": 4.36, "rev-vdW-DF2": 3.92, "RPBE": 3.85}, {"member": "one W vacancy", "note": "From above the atom relaxes as far as it does from below, so no barrier was found on the way in. What holds it back is the depth of its minimum. In r²SCAN+rVV10 the opening holds the atom 13.4 eV more tightly than the perfect sheet does, so getting away costs more than passing.", "r²SCAN+rVV10": 0.0}, {"member": "two S vacancies, one in each face and as close as they can be", "r²SCAN+rVV10": 4.15, "HSE06+rVV10": 4.02, "rev-vdW-DF2": 4.24, "RPBE": 4.5}, {"member": "two neighbouring S vacancies in the upper face", "note": "On the way from below the atom meets a trap, out of which it has to climb about 3.2 eV in r²SCAN+rVV10, more than the barrier from that side. The highest hop stays outside the sheet, on one face, so the crossing itself is easier than the barrier. In r²SCAN+rVV10 the cell's moment is 1 μB at the upper landing and 3 at the top, so the barrier assumes that the spin changes freely on the way.", "r²SCAN+rVV10": 4.44, "HSE06+rVV10": 4.65, "rev-vdW-DF2": 4.56, "RPBE": 4.29}, {"member": "a vacancy of one W and three of its S neighbours (cut from the upper face)", "note": "A negative barrier means that those single points put the top's structure under the landing's, so that they show no barrier at that structure. In r²SCAN+rVV10 the opening holds the atom 7.8 eV more tightly than the perfect sheet does, so getting away costs more than passing.", "r²SCAN+rVV10": 0.03, "HSE06+rVV10": 0.05, "rev-vdW-DF2": 0.0, "RPBE": -0.02}, {"member": "two neighbouring empty S columns", "note": "In r²SCAN+rVV10 the opening holds the atom 4.5 eV more tightly than the perfect sheet does, so getting away costs more than passing.", "r²SCAN+rVV10": 2.6, "HSE06+rVV10": 2.65, "rev-vdW-DF2": 2.58, "RPBE": 2.71}]}, {"quantity": "the atom's binding energy in the deepest minimum that was found at the opening with the sheet's atoms in their places, from the free atom (positive where it binds), in eV", "methods_and_checks": ["Plane-wave PAW DFT in our DFT code, on a neutral, free-standing sheet. r²SCAN+rVV10 (in TaS₂ and NbS₂, rev-vdW-DF2) relaxed the minima and paths, which the learned potential PET-MAD-S 1.6 proposed, and the other functionals are single points at its structures. The barriers are unchecked, as we found no measured one for a metal's passage through a known opening. Against related measurements, mostly on supported sheets or bulk crystals, r²SCAN+rVV10 missed two of our marks. Taking a top under the free atom's energy plus 0.3 eV as passable, it gave 4 of 5 reported outcomes (3 of them inferred with DFT's help), but not the only one that was blocked, Au at bilayer silica. For K on graphene it gave a binding 46% (0.46 eV) stronger, and a height just over 7% lower, than those on graphite, against marks of 25% and 7%. It met our marks on 6 bond lengths in graphene's holes (1.2% off on average; 4 are EXAFS fits of N-doped carbon powders) and on adatoms' sites and magnetism (5 of 6 right, but not Co's site). The search can miss a lower path or minimum. A second one, with other random starts and twice the effort, moved 5 of 58 random cases' barriers by over 0.1 eV: one down by 0.4 eV (53%), and four up by 8 to 14%. Another learned potential led DFT to a barrier over 0.1 eV lower in 2 of 27 (by 4 to 5%), and to such a deeper minimum in 1 of 28 (by 7% of its binding). Cells about twice as large moved 10 barriers by 0.05 eV on average (1.5% of their mean, but 45% of the smallest), and their binding energies by up to 7%, though the cases that depend most on the k-mesh weren't among them. In 4 cases VASP, on the same structures, differed by up to 0.02 eV in the barrier (at most 8%) and up to 0.13 eV in the binding energy (29% of that one)."], "members": [{"member": "O in place of one S of the upper face", "note": "In r²SCAN+rVV10 a minimum with an atom of the sheet out of its place lies 2.1 eV deeper.", "r²SCAN+rVV10": 3.55, "HSE06+rVV10": 3.51, "rev-vdW-DF2": 3.66, "RPBE": 2.66}, {"member": "no defect", "note": "In r²SCAN+rVV10 a minimum with an atom of the sheet out of its place lies 1.98 eV deeper.", "r²SCAN+rVV10": 2.94, "HSE06+rVV10": 2.88, "rev-vdW-DF2": 3.01, "RPBE": 2.11}, {"member": "one S vacancy in the upper face", "r²SCAN+rVV10": 5.96, "HSE06+rVV10": 6.07, "rev-vdW-DF2": 5.86, "RPBE": 4.91}, {"member": "one W vacancy", "r²SCAN+rVV10": 15.72, "HSE06+rVV10": 16.43, "rev-vdW-DF2": 15.23, "RPBE": 14.19}, {"member": "two S vacancies, one in each face and as close as they can be", "r²SCAN+rVV10": 5.85, "HSE06+rVV10": 6.03, "rev-vdW-DF2": 5.79, "RPBE": 4.8}, {"member": "two neighbouring S vacancies in the upper face", "r²SCAN+rVV10": 6.71, "HSE06+rVV10": 6.78, "rev-vdW-DF2": 6.64, "RPBE": 5.7}, {"member": "a vacancy of one W and three of its S neighbours (cut from the upper face)", "r²SCAN+rVV10": 10.14, "HSE06+rVV10": 10.34, "rev-vdW-DF2": 10.04, "RPBE": 9.27}, {"member": "two neighbouring empty S columns", "r²SCAN+rVV10": 6.89, "HSE06+rVV10": 7.09, "rev-vdW-DF2": 6.79, "RPBE": 5.78}]}]}